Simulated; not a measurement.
{"formula": "Rb3Cl2F", "space_group": "Immm", "property": "effective masses", "method": {"name": "r²SCAN+rVV10 without spin–orbit coupling or phonons, as the bare bands' conductivity masses, averaged over each edge's carriers at 300 K", "program": "The DFT code and BoltzTraP2 26.3.1", "known_error": "We have no test on bands as narrow as its holes', whose masses depend strongly on the functional, and whose real carriers often hop as small polarons, while in our tests the electrons' masses of 12 semiconductors were 8% off HSE06's."}, "notes": ["A carrier's mass is the harmonic mean over directions.", "The distance to the next band is the least at one k-point, among the states within 0.1 eV of the edge.", "The remaining notes are on the crystal's structure and ground state.", "The gap of a halide in r²SCAN+rVV10 is typically 25 to 35% too narrow, by our tests."], "values": {"electron_mass_mₑ": 0.46, "electron_masses_by_direction_mₑ": {"along b": 0.44, "along c": 0.46, "along a": 0.47}, "electron_density_of_states_mass_mₑ": 0.45, "effective_density_of_conduction_states_at_300_K_per_cm3": 7.6e+18, "conduction_bottom_at": "Γ", "distance_to_the_next_conduction_band_eV": 1.96, "hole_mass_mₑ": 3.2, "hole_masses_by_direction_mₑ": {"along b": 1.9, "along a": 3.0, "along c": 11}, "hole_density_of_states_mass_mₑ": 5.8, "effective_density_of_valence_states_at_300_K_per_cm3": 3.5e+20, "valence_top_at": "Γ", "distance_to_the_next_valence_band_eV": 0.0}, "structure": {"cell": {"a": 4.33, "b": 6.325, "c": 13.302}, "sites": [["Rb", "2a", 0, 0, 0], ["Rb", "4i", 0, 0, 0.3592], ["Cl", "4j", 0.5, 0, 0.1747], ["F", "2d", 0.5, 0, 0.5]], "relaxed_in": "r²SCAN+rVV10", "starting_structure": "a calculated one from the Alexandria database"}, "ground_state": {"method": "r²SCAN+rVV10", "program": "dft", "energy_above_hull_meV_per_atom": 49, "magnetic_order": "none"}, "run_times": {"this_property": ["r²SCAN+rVV10 single point with band energies (6 atoms, 48 k-points, bands at 65 k-points): 12 s on 4 vCPUs (Intel Xeon).", "r²SCAN+rVV10 single point with band energies, 4 runs (6 atoms, 48 k-points): from 4 s (bands at 204 k-points) to 21 s (bands at 320 k-points) on 16 vCPUs, summing to 46 s.", "BoltzTraP2, band interpolation and Boltzmann transport (6 atoms, 6 bands, 482 irreducible k-points): 9 s on 4 vCPUs (AMD EPYC).", "Together these used 14 vCPU-minutes."]}}